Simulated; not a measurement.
{"material": "amorphous SiO₂/largely crystalline HfO₂ with an oxide layer of Be, at 3.6×10¹⁴ cations/cm²", "family": "thinner and thicker dipole layers between amorphous silica and largely crystalline hafnia", "design": {"dopant": "Be", "codopant": null, "share": 50, "cations": 4}, "added_cations_1e14_per_cm2": {"Be": 3.63}, "method": "Learned potentials made this structure. NEP89 quenched the two films, and PET-MAD relaxed them, and then, with every mass set to 25 u, melted the middle of the stack at 5000 K, held it at 3200 K for 4.5 ps, cooled it to 1400 K in 9 ps and then to 100 K, and relaxed it. r²SCAN at 500 eV (PAW, Γ point, dipole correction) then relaxed it for up to 12 steps, towards 0.12 eV/Å. Atoms tagged 0 stayed where the potentials put them, and those tagged 2 moved as one body. The undoped stacks' and crystalline oxides' values were calculated beforehand in the DFT code, with the same PAW files. A threshold shift is the vacuum step of a blank, which is the same stack with a layer of HfO₂, less this stack's. The blank's layer has as many cations as this one. What HSE06 adds to the blank is taken from a blank with eight. No cell was tested for whether bonds still join the silica to the hafnia.", "check_against_measurements": "At this dose the method failed its check. With La, Al and Y, mean shifts from the blank were 0.165 V off, where predicting no shift gives 0.166, though the three came out in the measured order. From the stack with no layer, which wasn't the check's zero, they were 0.05 V off. The measured values were interpolated or scaled from other doses, and the other elements and quantities are unchecked at this one. No measured shift was compared for Be.", "limits": "There is no silicon channel, gate metal or fixed charge, and the layer was put at the interface by hand. The potentials have no explicit long-range electrostatics. PET-MAD's energies favour large dipoles more than r²SCAN's do, so it probably exaggerates differences between layers. The slab's free faces can set its gap. The melt's height is fixed by an assumed volume for each oxide, which the added thickness mostly repeats.", "note": "This is one small glass. Its step scatters from glass to glass by 0.6 to 1.2 V, depending on the layer, so only the mean of many is a prediction. A state's shares are as the DFT code divides it among the atoms, and another division would give other shares.", "zero_of_the_shifts": "The blank only adds HfO₂ to HfO₂, which should shift nothing, yet its vacuum step lies 0.21 ± 0.05 V from that of the stack with no layer, for an unknown cause. So the zero of these shifts is unsure by about that much, and those from the blank were mostly more negative than the measured ones.", "threshold_shift_of_all_cells_V": {"mean": 0.007, "standard_error": 0.064, "cells": 128, "mean_from_the_stack_with_no_layer": 0.22}, "r2SCAN": {"vacuum_step_hafnia_less_silica_eV": -0.738, "slab_gap_eV": 4.223, "highest_filled_state_shares": {"O": 0.94, "Si": 0.0, "Hf": 0.02, "Be": 0.03}, "lowest_empty_state_shares": {"O": 0.4, "Si": 0.01, "Hf": 0.59, "Be": 0.0}, "threshold_shift_V": 0.078, "largest_force_left_eV_per_angstrom": 0.106, "dopants": {"Be": {"effective_coordination_number": 3.37, "oxygen_bond_angstrom": 1.612, "share_of_its_oxygens_on_Si": 0.33, "share_of_its_oxygens_on_Hf": 0.67}}, "Si_O_Si_bridges": 44, "oxygens_on_one_Si": 8, "O_O_bonds": 0}, "structure_from_the_learned_potentials": {"cell_angstrom": [10.5, 10.5, 27.0], "elements": "O O Si O O Si O O O O Si Si O Si O O Si Si Si O Si O O O Si Si O O O O Si Si O O O O Si O O O O O Si O Si Si O Si O O O O Si O O O O O O O O Si O Si Si Si O O Si O O O O O Hf O O O O O O Hf Hf Hf Hf O Hf Hf O O O O O O O Hf O Hf O O O O O O Hf O Hf Hf O O Hf O Hf O O O O O Hf Hf Hf O O Hf O O O Hf O O O Hf Hf O O Hf O O O O Hf Hf O O Be O Be Be O O Be O", "tags": "10011100110111100111001010010100011010000001010000110001011001111111010121122121211112211111222221211221122211222122111111112222111221221211222211111111", "positions_angstrom": [[10.194, 5.444, 10.837], [4.109, 6.675, 7.352], [1.584, 4.051, 7.876], [9.676, 0.501, 11.663], [7.382, 5.657, 10.803], [1.185, 4.8, 10.897], [2.352, 7.379, 5.599], [8.678, 5.124, 7.493], [5.431, 2.141, 14.832], [8.744, 3.639, 9.633], [1.629, 8.667, 6.32], [8.723, 4.69, 10.919], [8.584, 4.193, 12.455], [1.805, 8.818, 9.5], [0.037, 1.642, 14.214], [1.655, 8.47, 7.946], [7.398, 9.168, 8.409], [3.709, 9.118, 13.716], [0.059, 0.585, 13.046], [3.557, 2.39, 11.998], [3.836, 0.393, 6.177], [2.869, 3.189, 7.408], [4.214, 7.505, 16.229], [0.127, 3.354, 7.711], [3.237, 6.847, 11.451], [7.943, 5.652, 6.129], [7.91, 9.407, 5.309], [0.372, 9.475, 9.906], [6.96, 10.434, 7.488], [2.263, 7.515, 10.327], [5.672, 6.67, 7.772], [6.789, 10.482, 5.868], [5.194, 10.15, 5.627], [3.064, 9.8, 9.784], [4.066, 0.103, 13.061], [5.534, 3.272, 6.534], [9.456, 9.69, 10.67], [0.074, 8.82, 5.832], [6.182, 8.06, 8.468], [6.534, 6.389, 6.441], [7.602, 4.289, 5.256], [2.514, 9.981, 5.925], [3.943, 3.288, 6.178], [4.888, 1.295, 10.056], [9.007, 8.393, 6.034], [8.827, 8.666, 13.191], [3.984, 0.674, 7.783], [2.973, 6.073, 6.346], [8.116, 2.613, 7.159], [3.692, 1.853, 5.424], [2.306, 1.704, 9.784], [1.792, 4.516, 9.428], [9.042, 3.619, 8.007], [3.614, 4.779, 5.524], [7.008, 1.477, 5.223], [4.692, 6.322, 10.911], [8.846, 6.849, 5.482], [2.284, 5.567, 11.834], [6.204, 1.674, 12.27], [8.65, 8.45, 7.633], [5.913, 5.393, 8.74], [3.572, 0.749, 9.313], [1.625, 0.863, 12.362], [2.058, 2.094, 11.327], [5.122, 2.299, 11.305], [5.845, 5.302, 10.361], [9.246, 8.423, 11.641], [5.468, 3.795, 10.81], [7.038, 2.917, 5.993], [8.106, 9.77, 9.752], [1.665, 5.462, 7.098], [10.2, 9.565, 13.794], [0.458, 5.853, 21.77], [1.036, 3.297, 11.541], [5.354, 5.807, 16.206], [8.098, 7.594, 19.762], [5.378, 0.599, 19.957], [9.23, 2.252, 18.119], [8.142, 2.343, 21.716], [4.054, 9.204, 18.15], [0.452, 2.353, 21.775], [5.476, 9.141, 16.584], [2.76, 7.451, 17.646], [0.199, 5.768, 16.562], [8.101, 5.309, 14.044], [0.451, 9.356, 21.777], [6.85, 4.094, 21.343], [8.251, 7.793, 17.625], [9.344, 9.54, 18.008], [1.481, 5.861, 18.093], [6.953, 0.251, 15.817], [8.934, 4.663, 15.757], [8.098, 4.092, 19.758], [8.142, 9.339, 21.722], [5.377, 4.099, 19.953], [1.6, 7.604, 21.348], [0.127, 0.601, 19.959], [2.855, 0.46, 17.605], [2.848, 7.61, 19.761], [4.033, 4.192, 15.959], [2.386, 9.305, 14.594], [8.098, 0.591, 19.763], [5.377, 7.602, 19.955], [6.58, 5.148, 17.553], [6.1, 0.419, 13.84], [0.125, 7.604, 19.961], [4.262, 2.35, 20.242], [6.848, 7.594, 21.346], [8.678, 7.175, 13.772], [9.706, 7.714, 16.212], [1.598, 0.604, 21.351], [8.147, 5.838, 21.716], [9.513, 2.348, 20.245], [6.788, 2.307, 17.306], [5.701, 2.347, 21.77], [2.893, 9.355, 21.721], [3.428, 2.352, 18.102], [3.532, 7.89, 12.655], [8.064, 3.925, 17.593], [0.781, 9.069, 15.806], [2.745, 4.171, 17.584], [4.556, 0.527, 16.562], [1.574, 7.149, 15.897], [8.008, 0.604, 17.671], [2.849, 4.102, 19.757], [2.898, 5.854, 21.712], [2.896, 2.357, 21.719], [9.515, 5.848, 20.244], [6.243, 5.328, 14.463], [9.23, 5.847, 18.08], [4.037, 5.776, 18.085], [9.511, 9.351, 20.248], [6.847, 0.594, 21.348], [6.848, 9.415, 18.04], [5.705, 5.848, 21.767], [4.265, 5.851, 20.239], [6.782, 7.492, 16.332], [0.127, 4.099, 19.959], [5.168, 9.098, 14.477], [1.628, 9.155, 17.602], [1.603, 4.101, 21.346], [4.261, 9.351, 20.246], [5.7, 9.347, 21.774], [2.848, 0.608, 19.764], [4.062, 2.886, 15.059], [1.168, 3.984, 16.36], [5.814, 1.567, 16.253], [1.3, 1.868, 15.178], [2.758, 2.161, 14.566], [1.334, 0.736, 16.291], [3.088, 1.306, 13.329], [7.61, 9.692, 13.309]]}, "structure_after_r2SCAN": {"cell_angstrom": [10.5, 10.5, 27.0], "elements": "O O Si O O Si O O O O Si Si O Si O O Si Si Si O Si O O O Si Si O O O O Si Si O O O O Si O O O O O Si O Si Si O Si O O O O Si O O O O O O O O Si O Si Si Si O O Si O O O O O Hf O O O O O O Hf Hf Hf Hf O Hf Hf O O O O O O O Hf O Hf O O O O O O Hf O Hf Hf O O Hf O Hf O O O O O Hf Hf Hf O O Hf O O O Hf O O O Hf Hf O O Hf O O O O Hf Hf O O Be O Be Be O O Be O", "tags": "10011100110111100111001010010100011010000001010000110001011001111111010121122121211112211111222221211221122211222122111111112222111221221211222211111111", "positions_angstrom": [[10.143, 5.24, 10.866], [4.109, 6.675, 7.352], [1.584, 4.051, 7.876], [9.64, 0.274, 11.754], [7.323, 5.449, 10.856], [1.123, 4.583, 10.912], [2.352, 7.379, 5.599], [8.678, 5.124, 7.493], [5.446, 1.594, 14.898], [8.697, 3.526, 9.605], [1.629, 8.667, 6.32], [8.672, 4.5, 10.938], [8.566, 3.896, 12.431], [1.822, 8.697, 9.512], [0.005, 1.303, 14.312], [1.655, 8.47, 7.946], [7.398, 9.168, 8.409], [3.669, 8.731, 13.725], [0.032, 0.278, 13.13], [3.536, 2.13, 12.042], [3.836, 0.393, 6.177], [2.869, 3.189, 7.408], [4.245, 6.841, 16.095], [0.127, 3.354, 7.711], [3.158, 6.61, 11.382], [7.943, 5.652, 6.129], [7.91, 9.407, 5.309], [0.419, 9.385, 9.956], [6.96, 10.434, 7.488], [2.242, 7.321, 10.236], [5.672, 6.67, 7.772], [6.789, 10.482, 5.868], [5.194, 10.15, 5.627], [3.128, 9.626, 9.766], [3.999, -0.273, 13.087], [5.534, 3.272, 6.534], [9.47, 9.53, 10.681], [0.074, 8.82, 5.832], [6.182, 8.06, 8.468], [6.534, 6.389, 6.441], [7.602, 4.289, 5.256], [2.514, 9.981, 5.925], [3.943, 3.288, 6.178], [4.895, 1.115, 10.069], [9.007, 8.393, 6.034], [8.829, 8.324, 13.088], [3.984, 0.674, 7.783], [2.973, 6.073, 6.346], [8.116, 2.613, 7.159], [3.692, 1.853, 5.424], [2.292, 1.51, 9.818], [1.773, 4.408, 9.446], [9.042, 3.619, 8.007], [3.614, 4.779, 5.524], [7.008, 1.477, 5.223], [4.612, 6.075, 10.885], [8.846, 6.849, 5.482], [2.189, 5.382, 11.837], [6.133, 1.412, 12.319], [8.65, 8.45, 7.633], [5.913, 5.393, 8.74], [3.578, 0.603, 9.32], [1.59, 0.607, 12.393], [2.038, 1.86, 11.374], [5.098, 2.096, 11.341], [5.805, 5.111, 10.343], [9.286, 8.174, 11.535], [5.44, 3.584, 10.774], [7.038, 2.917, 5.993], [8.126, 9.708, 9.764], [1.665, 5.462, 7.098], [10.181, 9.202, 13.788], [0.484, 5.118, 21.663], [1.016, 3.074, 11.544], [5.371, 5.155, 16.136], [8.124, 6.86, 19.654], [5.403, -0.136, 19.85], [9.264, 1.548, 18.002], [8.168, 1.608, 21.609], [4.082, 8.482, 18.032], [0.478, 1.619, 21.668], [5.506, 8.484, 16.466], [2.79, 6.766, 17.526], [0.226, 5.064, 16.443], [8.073, 4.957, 14.039], [0.476, 8.621, 21.67], [6.876, 3.359, 21.236], [8.252, 7.07, 17.515], [9.387, 8.828, 17.834], [1.518, 5.13, 17.948], [6.968, -0.351, 15.738], [8.934, 4.087, 15.635], [8.124, 3.357, 19.651], [8.168, 8.605, 21.615], [5.403, 3.364, 19.846], [1.626, 6.87, 21.24], [0.153, -0.134, 19.852], [2.865, -0.222, 17.507], [2.874, 6.876, 19.654], [4.02, 3.609, 15.9], [2.399, 8.803, 14.69], [8.124, -0.144, 19.656], [5.403, 6.867, 19.848], [6.644, 4.509, 17.461], [6.068, -0.008, 13.776], [0.151, 6.869, 19.854], [4.288, 1.615, 20.135], [6.874, 6.86, 21.239], [8.644, 6.828, 13.632], [9.7, 6.975, 16.107], [1.624, -0.131, 21.244], [8.173, 5.104, 21.609], [9.539, 1.614, 20.138], [6.792, 1.628, 17.315], [5.727, 1.612, 21.663], [2.919, 8.621, 21.614], [3.482, 1.656, 17.999], [3.432, 7.63, 12.577], [8.089, 3.238, 17.501], [0.725, 8.458, 15.827], [2.766, 3.462, 17.51], [4.593, -0.145, 16.505], [1.565, 6.514, 15.817], [8.044, -0.085, 17.567], [2.874, 3.367, 19.65], [2.924, 5.119, 21.604], [2.922, 1.622, 21.612], [9.541, 5.113, 20.137], [6.214, 4.748, 14.351], [9.292, 5.117, 17.982], [4.062, 5.098, 17.991], [9.537, 8.616, 20.141], [6.873, -0.141, 21.241], [6.892, 8.694, 17.915], [5.73, 5.113, 21.66], [4.291, 5.116, 20.132], [6.826, 6.812, 16.165], [0.153, 3.364, 19.852], [5.169, 8.61, 14.374], [1.64, 8.473, 17.558], [1.629, 3.367, 21.238], [4.287, 8.616, 20.139], [5.726, 8.612, 21.667], [2.874, -0.127, 19.657], [4.069, 2.3, 15.066], [1.152, 3.156, 16.28], [5.828, 0.906, 16.258], [1.236, 1.558, 15.378], [2.738, 1.645, 14.646], [1.284, 0.165, 16.327], [2.995, 0.888, 13.367], [7.599, 9.338, 13.178]]}, "run_times": ["melt and quench of 2 cells with the learned potential PET-MAD, 64 runs (152 atoms): 2,042 to 4,110 s each on 4 vCPUs (AMD EPYC, Intel Xeon).", "r²SCAN relaxation, 128 runs (152 atoms): 95 to 919 s each on 16 vCPUs (AMD EPYC, Intel Xeon).", "HSE06 single point, 4 runs (152 atoms): 384 to 696 s each on 16 vCPUs (AMD EPYC, Intel Xeon)."]}